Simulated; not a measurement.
{"film": "amorphous InGaZnO₄ of low density (5.53 g/cm³)", "defect": "one added H", "method": "Plane-wave PAW DFT in VASP 6.6.1, with the potentials In_d, Ga_d_GW, Zn, O and H, at 450 eV, in a periodic amorphous cell of about 72 metal atoms, made self-consistent at the one k-point (¼, ¼, ¼). Each run begins with a rough one in PBEsol, which in a charged cell gives a BRMIX warning, as it starts from neutral atoms. Every run is a single point at a structure that r²SCAN relaxed in our DFT code, in a cell that a learned potential had quenched. A defect's structure is a minimum from a search about one site. It needn't be the lowest there, nor its charge the stable one. The cell has one defect for about 100 O, and a uniform background cancels any charge. Its O are matched to the perfect film's by the least movement, which also names any vacant site, and a distance from the defect is from the nearest of that site and its H. r²SCAN and LAK are meta-GGAs, and HSE06 is a screened hybrid. A shift is a core electron's binding energy, as XPS sees it, less its element's mean in the perfect cell. An initial-state shift has no hole, and is that of the depth of r²SCAN's 1s level, for the metals too. A shift with the hole comes from the cost in total energy of taking an electron from one atom's O 1s, In 3d, Ga 2p or Zn 2p shell and out of the cell, while the valence electrons relax, without spin, and the atoms and the other core electrons are held. That cost less the 1s level's depth is set against its mean over eight O, or two atoms of that metal, drawn at random from the perfect cell, and the difference is added to the initial-state shift. A defect's cell is aligned with the perfect one on the levels of the half of the atoms that lie furthest from the defect. The atoms described are any hydroxyl's O, the nearest metal to any H on metal and, where electrons are trapped, the nearby metal or pair of metals whose spheres gain most s electrons in r²SCAN. Beside an H, those must also match the metals that hold the electrons in our DFT code. If that leaves no O or no metal, the most changed one is added, which is that within 4 Å whose 1s level the defect moves most, up or down. In, Ga and Zn count as bonded to O within 2.65, 2.35 and 2.5 Å, and to H within 2.45, 2.2 and 2.25, and H to O within 1.3.", "film's_making": "The film is modelled by 8 cubic, periodic and stoichiometric cells of 168 atoms, with no surface and no hydrogen of their own. A learned potential cooled each from a melt, at 10 K/ps from 1,900 to 700 K, in a swollen box that it then released, which left it less dense, with wider voids. r²SCAN relaxed the cells to zero pressure, though a cube keeps a shear stress of about 1 GPa, and aged them: it put a vacancy (neutral, and +2) or a proton at each O, or a hydride beside each metal atom, relaxed, undid that and relaxed again, and kept any form that was over 0.04 eV lower with no O–O or metal–metal bond. A wider search can still find lower ones. A sputtered or ALD film isn't made so, and its structure may differ.", "known_errors": "An initial-state shift can have the wrong sign beside a defect: in our first 450 or so defects, r²SCAN's hole added 0.4 to 1.0 eV at a hydroxyl, and took 0.3 to 1.0 eV from a metal with trapped electrons, 0.2 ± 0.1 from a hydride's metal and 0.1 ± 0.2 from an O beside a vacancy. Beside a charged defect that was alone, with no free carriers, the shifts would be roughly 0.2 eV higher for each positive charge and lower for each negative one, which can be 100% of them, and that isn't added. The few drawn atoms leave the zero of the shifts with a hole unsure by about 0.04 eV, or 8% of a shift of 0.5 eV. In five defects' cells, a cutoff of 600 eV or four k-points moved r²SCAN's shifts by at most 0.01 eV, or 2% of their mean size. Between gases, such shifts were within about 5% of those of PySCF with all electrons, though each metal had only two or three gases. No larger cell was tried, and no second code has repeated a film.", "lab_check": "Against hydroxyls' measured O 1s shifts in eight crystalline hydroxides and oxyhydroxides, r²SCAN's were 14% (0.16 eV) off on average, mostly too small, which passes our bar of 25%. LAK's and HSE06's were 12% off. In amorphous InGaZnO₄, ZnGa₂O₄ and ZnAl₂O₄, seven separations of O 1s from a metal's line, less the same in that metal's own oxide, were 92% (0.23 eV) off in r²SCAN, which misses that bar, though the sources themselves scatter by 0.1 to 0.3 eV. The shifts of metal–metal bonds in GaSe and InSe had the right sign and were 33% too small, but are too few for a test. No shift at a vacancy or a hydride was checked.", "series": "XPS shifts: added H atoms in amorphous InGaZnO₄ of low density (5.53 g/cm³)", "cell": {"name": "cell 3, site 84", "atoms_with_no_defect": "In24 Ga24 Zn24 O96", "side_Å": 13.13, "film's_density_g/cm³": 5.53}, "charge": "−1", "hydrogen_is": "a hydroxyl", "atoms_within_4_Å_of_the_defect_or_described_below,_by_their_numbers_in_this_cell,_xyz_in_Å": "H 168: 0.00 0.00 0.00; O 161: -0.04 0.49 0.83; O 160: 0.73 -2.12 0.05; O 145: 1.45 0.31 -1.74; Zn 56: 0.56 -1.42 -1.80; Zn 58: -0.51 -0.85 2.15; Ga 38: -0.43 2.43 0.46; O 107: -0.79 2.32 -1.49; In 1: 2.68 1.02 -0.29; Ga 37: 0.11 1.23 -2.67; O 143: -0.90 -0.34 -2.78; O 84: 1.48 2.66 0.51; O 144: -2.16 2.32 1.18; O 112: -3.29 -0.52 0.87; Zn 66: 2.62 -2.20 0.51; O 129: -1.43 -2.58 1.90; Ga 46: -0.37 -3.46 0.64; O 153: 0.04 2.15 3.03; Zn 63: -2.92 0.93 2.25; Ga 43: -2.97 -2.37 0.55; O 159: 3.77 -0.69 0.22; O 85: -1.82 -3.43 -0.54; O 115: -1.92 -0.21 3.44; In 13: 2.11 2.25 2.60; In 22: 4.38 0.89 3.42", "about_this_form": ["Its H is bonded as at charge +1, and metals nearby trap the two further electrons. Except in Ga-rich films with no In, such forms nearly always lie over their site's form at +1 in HSE06, even with the Fermi level at the conduction edge.", "The film doesn't go back once this defect is undone, so its changes include a lasting rearrangement."], "atoms": [{"line": "O 1s of atom 161", "is": "a hydroxyl's O", "neighbours_(and_how_many_O_each_metal_has)": "Zn at 1.94 Å (4 O), Ga at 2.02 Å (5 O); H at 0.964 Å", "from_the_defect_Å": 0.96, "in_the_perfect_film": "In at 2.05 Å (6 O), In at 2.11 Å (5 O), In at 2.13 Å (5 O)", "moved_from_there_Å": 2.97, "initial-state_shift_in_r²SCAN_eV": 0.52, "of_which_the_change_from_the_perfect_film_eV": 0.77, "shift_with_the_hole_eV": {"r²SCAN": 1.21, "LAK": 1.35, "HSE06": 1.2}}, {"line": "In 3d of atom 13", "is": "a metal with a share of the trapped electrons", "neighbours": "O at 2.12, 2.21, 2.24 and 2.42 Å; nearest metal In at 2.77 Å", "from_the_defect_Å": 4.03, "in_the_perfect_film": "O at 2.05, 2.09, 2.19, 2.21, 2.26 and 2.32 Å; nearest metal Ga at 2.90 Å", "moved_from_there_Å": 0.24, "s_electrons_gained_in_r²SCAN": 0.17, "initial-state_shift_in_r²SCAN_eV": 0.36, "of_which_the_change_from_the_perfect_film_eV": 0.45, "shift_with_the_hole_eV": {"r²SCAN": -0.24, "LAK": -0.24, "HSE06": -0.28}}, {"line": "In 3d of atom 22", "is": "a metal with a share of the trapped electrons", "neighbours": "O at 2.09, 2.12, 2.14 and 2.23 Å; nearest metal In at 2.77 Å", "from_the_defect_Å": 5.63, "in_the_perfect_film": "O at 2.09, 2.11, 2.12, 2.13 and 2.15 Å; nearest metal In at 3.13 Å", "moved_from_there_Å": 0.41, "s_electrons_gained_in_r²SCAN": 0.07, "initial-state_shift_in_r²SCAN_eV": 0.23, "of_which_the_change_from_the_perfect_film_eV": 0.3, "shift_with_the_hole_eV": {"r²SCAN": -0.23, "LAK": -0.29, "HSE06": -0.26}}], "other_atoms_within_4_Å": {"columns": "the atom (and its neighbours), its distance from the defect in Å, its initial-state shift in r²SCAN, and the change in that from the perfect film, in eV", "rows": ["O 160 (GaZn2, was GaZn3) 2.24 0.08 -0.72", "O 145 (InGaZn) 2.28 -0.05 0.21", "Zn 56 (4 O) 2.36 -0.10 -0.05", "Zn 58 (4 O) 2.37 -0.08 -0.48", "Ga 38 (5 O, was 4 O) 2.51 0.09 -0.19", "O 107 (Ga3) 2.87 -0.04 -0.19", "In 1 (4 O, was 5 O) 2.89 0.57 0.71", "Ga 37 (4 O) 2.94 -0.33 0.00", "O 143 (Ga2Zn) 2.94 0.05 0.06", "O 84 (In3Ga) 3.08 0.30 0.06", "O 144 (Ga2Zn) 3.38 -0.29 -0.45", "O 112 (Ga2Zn) 3.44 -0.21 -0.01", "Zn 66 (4 O) 3.46 -0.08 0.07", "O 129 (Ga2Zn2, was Ga2Zn3) 3.51 -0.09 0.06", "Ga 46 (4 O) 3.54 0.12 -0.34", "O 153 (In3) 3.72 -0.38 0.03", "Zn 63 (4 O) 3.80 -0.42 -0.10", "Ga 43 (5 O) 3.84 0.03 0.01", "O 159 (InGaZn) 3.84 0.43 0.69", "O 85 (InGa2) 3.92 0.01 -0.21", "O 115 (InZn3) 3.95 -0.30 -0.17"]}, "initial-state_shifts_in_r²SCAN_of_the_cell's_95_O_other_than_a_hydroxyl's": {"mean_change_from_the_perfect_film_of_the_12_within_4_Å_eV": -0.05, "greatest_eV": {"here": 0.69, "at_the_same_sites_in_the_perfect_film": 0.8}, "number_over_+0.8_eV": {"here": 0, "at_the_same_sites_in_the_perfect_film": 1}}, "rough_addition_to_the_shifts_beside_the_defect_if_it_were_alone,_with_no_background_or_free_carriers,_as_a_point_charge_in_the_film's_calculated_static_permittivity_eV": -0.24, "mean_seconds_for_one_hole_on_16_vCPUs,_with_the_last_two_starting_from_r²SCAN's_orbitals": {"the start in PBEsol": 251, "r²SCAN": 458, "LAK": 625, "HSE06": 2738}, "run_times": ["r²SCAN ground state, with core levels and field gradients, in VASP, 2 runs (168 to 169 atoms): 896 to 1,297 s each on 16 vCPUs (AMD EPYC).", "single points with a core hole in r²SCAN, then LAK, then HSE06, in VASP, 3 runs (169 atoms): 3,397 to 4,802 s each on 16 vCPUs (AMD EPYC, Intel Xeon).", "LAK ground state, with core levels and field gradients, in VASP (169 atoms): 812 s on 16 vCPUs (AMD EPYC).", "HSE06 ground state, with core levels and field gradients, in VASP (169 atoms): 2,466 s on 16 vCPUs (Intel Xeon)."]}